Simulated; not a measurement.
{"formula": "Re2NS2Cl11", "space_group": "C2/c", "property": "effective masses", "method": {"name": "r²SCAN+rVV10 without spin–orbit coupling or phonons, as the bare bands' conductivity masses, averaged over each edge's carriers at 300 K", "program": "The DFT code and BoltzTraP2 26.3.1"}, "notes": ["A carrier's mass is the harmonic mean over directions.", "The distance to the next band is the least at one k-point, among the states within 0.1 eV of the edge.", "Spin–orbit coupling on its heavy atoms can change the masses markedly.", "The moments are held in their order, which a real crystal may have lost at 300 K. Another order, even of nearly the same energy, can halve or double a heavy mass.", "Values are capped at 50 mₑ. A heavier mass is only rough, and the interpolation's noise can make it far too light.", "Coordinates of k are in the reciprocal axes of the conventional cell.", "The remaining notes are on the crystal's structure and ground state.", "Without a U, the gap in r²SCAN+rVV10 of a compound with moments on an open d shell can be several times too narrow.", "The magnetic orders were compared without spin–orbit coupling, which is strong on Re, and can change which is lowest.", "r²SCAN+rVV10 can choose the wrong magnetic order, or give one to a crystal that really has none."], "caution": "Some of these results are doubtful; see the notes after them.", "values": {"electron_mass_mₑ": 21, "electron_masses_by_direction_mₑ": {"at 15° from the normal to the ab plane": 11, "at 15° from a": 30, "along b": "over 50"}, "electron_density_of_states_mass_mₑ": 10, "effective_density_of_conduction_states_at_300_K_per_cm3": 8.3e+20, "conduction_bottom_at": "zone-boundary point k = (0, 1, 0)", "distance_to_the_next_conduction_band_of_its_spin_eV": 0.0, "hole_mass_mₑ": 40, "hole_masses_by_direction_mₑ": {"at 13° from the normal to the ab plane": 21, "at 13° from a": "over 50", "along b": "over 50"}, "hole_density_of_states_mass_mₑ": 20, "effective_density_of_valence_states_at_300_K_per_cm3": 2.2e+21, "valence_top_at": "zone-boundary point k = (0.5, 0.5, 0)", "distance_to_the_next_valence_band_of_its_spin_eV": 0.0}, "structure": {"cell": {"a": 11.814, "b": 12.625, "c": 11.364, "beta": 107.19}, "sites": [["Re", "8f", 0.0993, 0.1749, 0.2161], ["N", "4e", 0, 0.7072, 0.25], ["S", "8f", 0.0782, 0.326, 0.8791], ["Cl", "4e", 0, 0.0147, 0.25], ["Cl", "8f", 0.0864, 0.2513, 0.4086], ["Cl", "8f", 0.085, 0.4847, 0.8957], ["Cl", "8f", 0.1182, 0.1015, 0.0377], ["Cl", "8f", 0.1926, 0.3282, 0.1851], ["Cl", "8f", 0.226, 0.4004, 0.6699]], "relaxed_in": "r²SCAN+rVV10", "starting_structure": "a measured one from the Crystallography Open Database"}, "ground_state": {"method": "r²SCAN+rVV10", "program": "dft", "energy_above_hull_meV_per_atom": 50, "magnetic_order": "antiferromagnetic"}, "notes_on_the_results": {"notes": ["Electrons, whose edge lies at the zone-boundary point k = (0, 1, 0): 10.6 mₑ at 15° from the normal to the ab plane, 29.6 at 15° from a and 66 along b, with a harmonic mean of 21.0. Their density-of-states mass, with all bands and valleys, is 10.3 mₑ. At the edge's own wavevector, the next band of its spin lies 0.12 eV higher. Among the states within 0.1 eV of the edge, that vertical distance falls to zero.", "Holes, whose edge lies at the zone-boundary point k = (0.5, 0.5, 0): 21.0 mₑ at 13° from the normal to the ab plane, 68 at 13° from a and 83 along b, with a harmonic mean of 40.4. Their density-of-states mass, with all bands and valleys, is 19.9 mₑ. At the edge's own wavevector, the next band of its spin lies 0.02 eV lower. Among the states within 0.1 eV of the edge, that vertical distance falls to zero.", "HSE06 puts the valence top at Γ, so the holes' masses may differ from these.", "The gap of these bands, 1.14 eV, is well under HSE06's, 2.08, so their edges may be other states than the real ones, or have other shapes.", "A check of the slopes at some points suggests that the interpolation makes the electrons about 12% too heavy."], "on_the_method": {"known_error": "We have no test on magnets or on crystals of molecules or on bands as narrow as its electrons' and holes', whose masses depend strongly on the functional, and whose real carriers often hop as small polarons."}}, "run_times": {"this_property": ["r²SCAN+rVV10 single point with band energies, 4 runs (32 atoms, 50 k-points, spin-polarised): from 1.8 min (bands at 24 k-points) to 7.7 min (bands at 320 k-points) on 16 vCPUs (Intel Xeon), summing to 21 min.", "BoltzTraP2, band interpolation and Boltzmann transport (32 atoms, 12 bands, 101 irreducible k-points): 3 s on 4 vCPUs (AMD EPYC).", "Together these used 5.5 vCPU-hours."]}}